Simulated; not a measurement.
{"formula": "CrC6O6", "space_group": "Pnma", "property": "relaxed structure and ground state", "method": {"name": "PBE+U (U = 2.8 eV on Cr)", "program": "dft", "in_general": "The crystal is relaxed with density functional theory in a plane-wave PAW code, using PBE+U, with spin. That is PBE, a GGA functional, with Dudarev's U of 2.4 eV on V, 2.8 eV on Cr, 3.9 eV on Mn, 3.5 eV on Fe, 3.32 eV on Co, 6.2 eV on Ni, 4.38 eV on Mo and 6.2 eV on W. DFT starts from a learned potential's guess (PET-MAD or PET-OMat) where that lies near the starting structure, and from the starting structure too where the guess goes far. A few collinear magnetic orders are tried wherever a moment survives, and the relaxation keeps the starting symmetry unless such an order, or an order of the orbitals, lowers it. All this is at 0 K, for perfectly ordered crystals, without zero-point energy, spin–orbit coupling or long-range dispersion forces. Each U acts on the metal's d orbitals, made orthogonal to its neighbours' orbitals. The values are those that Wang et al. use (2021, Sci. Rep. 11, 15496), but we refitted V's, Cr's and Fe's to measured enthalpies, since theirs act on other orbitals and are too strong on these. With a U the d electrons can settle in several states. So where a magnetic ion's electrons have a choice of orbitals, or a magnet has little or no gap, the DFT code searches for the lowest state within the cell. Where its orbitals have less symmetry than the crystal, the atoms are free to follow."}, "caution": "Some of these results are doubtful; see the notes after them.", "structure": {"cell": {"a": 12.733, "b": 11.861, "c": 6.82}, "sites": [["Cr", "4c", 0.1299, 0.25, 0.053], ["C", "4c", 0.0471, 0.25, 0.8191], ["C", "4c", 0.2134, 0.25, 0.2856], ["C", "8d", 0.0411, 0.1365, 0.1629], ["C", "8d", 0.2176, 0.1353, 0.9427], ["O", "4c", 0.2637, 0.25, 0.4259], ["O", "4c", 0.4978, 0.25, 0.8223], ["O", "8d", 0.0129, 0.5685, 0.7714], ["O", "8d", 0.2302, 0.566, 0.3764]], "relaxed_in": "PBE+U (U = 2.8 eV on Cr)", "starting_structure": "a calculated one from the Materials Project", "before_relaxation": {"space_group": "Pnma", "cell": {"a": 11.506, "b": 10.864, "c": 6.204}, "sites": [["Cr", "4c", 0.1278, 0.25, 0.0609], ["C", "4c", 0.0393, 0.25, 0.804], ["C", "4c", 0.2177, 0.25, 0.3158], ["C", "8d", 0.0295, 0.1273, 0.1773], ["C", "8d", 0.224, 0.1256, 0.9426], ["O", "4c", 0.2726, 0.25, 0.4712], ["O", "4c", 0.4864, 0.25, 0.8535], ["O", "8d", 0.0311, 0.5528, 0.7538], ["O", "8d", 0.2192, 0.5491, 0.3697]]}}, "values": {"volume_Å3_per_atom": 19.81, "density_g_per_cm3": 1.42, "band_gap_eV": 3.85, "least_direct_gap_eV": 3.85, "magnetic_order": "none"}, "notes_on_the_results": {"notes": ["Relaxed CrC₆O₆: space group Pnma, 52 atoms in the primitive cell, 19.81 Å³ per atom, 1.42 g/cm³", "Neighbours: Cr has 6 C at 1.91 Å [CrC₆ octahedron]. C1, C2, C3 and C4 have 1 O at 1.15 Å and 1 Cr at 1.91 Å (O–C–Cr 180°). O1, O2, O3 and O4 have 1 C at 1.15 Å.", "The strongest bonds, judged by their lengths, form separate CrC₆O₆ groups, and the shortest contact between those is O–O at 3.53 Å.", "DFT ends in this structure both from the starting structure and from a learned potential's guess.", "Formation energy: not given, since in PBE+U it is measured from an energy of Cr fitted to oxides and halides, which may not hold here. In our tests in r²SCAN+U such fitted energies put FeS₂, MoS₂, VN, WC and NiAl 0.3 to 0.6 eV per atom above their measured enthalpies.", "Energy above competing phases: not given, for the same reason.", "Magnetism: no moments. No lower state came from starting with parallel or opposed spins.", "Occupations of the d shells' natural orbitals, out of 1 for each spin, with U = 2.8 eV on Cr: Cr, 0.65 × 3, 0.39 × 2 in both spins.", "Band gap (PBE+U): 3.85 eV, direct, at Γ."], "on_the_method": {"caveats": ["Formation energy: not given, since in PBE+U it is measured from an energy of Cr fitted to oxides and halides, which may not hold here. In our tests in r²SCAN+U such fitted energies put FeS₂, MoS₂, VN, WC and NiAl 0.3 to 0.6 eV per atom above their measured enthalpies.", "Its layers, chains or molecules are all but unbound in this functional, so its volume probably depends on where the relaxation stopped."]}}, "run_times": {"this_calculation": ["The learned potential PET-OMat, first guess at the structure, which DFT may not use (52 atoms): 15 s on 4 vCPUs (AMD EPYC).", "PBE+U single point, 8 runs (spin-polarised): from 10 s (52 atoms, 16 k-points) to 22 s (52 atoms, 24 k-points, light settings) on 16 vCPUs, summing to 2.1 min.", "PBE+U single point (52 atoms, 12 k-points, light settings): 18 s on 4 vCPUs (Intel Xeon).", "PBE+U relaxation, 4 runs (52 atoms): from 10 s (12 k-points, 2 steps) to 1.8 min (12 k-points, 10 steps) on 16 vCPUs, summing to 2.5 min.", "PBE+U single point with band energies, 2 runs (52 atoms, 54 k-points): 15 s (bands at 4 k-points) and 25 s (bands at 46 k-points) on 16 vCPUs (AMD EPYC).", "Together these used 86 vCPU-minutes."]}}